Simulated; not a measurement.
{"formula": "Sc2Fe5ZnB2", "space_group": "P4/mbm", "property": "relaxed structure and formation energy", "method": {"name": "r²SCAN", "program": "dft", "known_error": "On magnetic metals in our tests, it missed measured formation enthalpies by 0.08 eV per atom and volumes by 2% on average. Its competing phases and elements may have used any of our builds. Put on one zero, their energies agreed within 0.13 meV per atom in nine of ten, but about one magnetic run in fifty ended in another state."}, "notes": ["A learned potential took the relaxation's first steps, and DFT finished it. No distortion of lower symmetry was looked for, except any that an order of spins or orbitals brings, so the crystal may be unstable against one.", "The hull is built from a list of measured and predicted phases of these elements, in the same method. Most of those were relaxed by a learned potential and then loosely by DFT, which in a few left the potential's cell as it was.", "In our tests the cohesive energies of 22 transition metals missed by 0.4 eV per atom on average, and a compound carries its elements' errors in proportion.", "The states at the Fermi level are averaged over about 0.1 eV.", "A label such as Fe1 counts that element's sites, in the structure's order.", "Our list of phases has no other structure of this formula, so none was compared.", "r²SCAN puts the magnetic metals Cr, Fe and Co too low in energy beside many of their compounds, so one that has been made can seem unstable, most of all where that element is among its competing phases. In our tests, the formation energies of CoSb, Co₂P, Zr₂Co, HfCo₂, FeGe, FeSi and Cr₃Si lay about 0.1 to 0.2 eV per atom above measured ones, but those of Pt's alloys with Cr or Fe (CrPt₃, FePt, FePt₃ and Fe₃Pt) lay about as far below.", "r²SCAN can give a metal moments that are too large, or that the real one lacks, and can choose the wrong order."], "structure": {"cell": {"a": 8.636, "c": 3.202}, "sites": [["Sc", "4g", 0.1763, 0.6763, 0], ["Fe", "2c", 0, 0.5, 0.5], ["Fe", "8j", 0.0678, 0.2243, 0.5], ["Zn", "2a", 0, 0, 0], ["B", "4g", 0.3815, 0.8815, 0]], "relaxed_in": "r²SCAN", "before_relaxation": {"source": "a calculated one from the Alexandria database", "space_group": "P4/mbm", "cell": {"a": 8.704, "c": 3.097}, "sites": [["Sc", "4g", 0.1748, 0.6748, 0], ["Fe", "2c", 0, 0.5, 0.5], ["Fe", "8j", 0.0687, 0.2222, 0.5], ["Zn", "2a", 0, 0, 0], ["B", "4g", 0.3778, 0.8778, 0]]}}, "values": {"formation_energy_eV_per_atom": -0.172, "energy_above_hull_meV_per_atom": 185, "cohesive_energy_eV_per_atom": 4.7, "band_gap_eV": 0.0, "states_at_fermi_level_per_eV_per_atom": 0.49, "unenhanced_sommerfeld_coefficient_mJ_per_K2_per_mol_of_atoms": 1.14, "density_g_per_cm3": 6.34, "volume_Å3_per_atom": 11.94, "magnetic_order": "ferromagnetic", "kind_of_order_is_decided_in_this_method": true, "net_moment_μB_per_formula_unit": 8.17, "dimensions_of_bonding": 3, "is_polar": false, "nearest_neighbours_Å": {"Fe–B": 2.14, "Sc–B": 2.51, "Fe–Zn": 2.58}, "neighbours": {"Sc": "3 B (1 at 2.51 and 2 at 2.59 Å), 10 Fe (2 at 2.68, 4 at 2.76 and 4 at 2.78 Å), 2 Zn at 3.18 Å and 2 Sc at 3.20 Å", "Fe1": "4 B at 2.16 Å, 4 Fe at 2.45 Å and 4 Sc at 2.68 Å", "Fe2": "2 B at 2.14 Å (97° apart), 4 Fe (1 at 2.45, 1 at 2.54 and 2 at 2.86 Å), 2 Zn at 2.58 Å and 4 Sc (2 at 2.76 and 2 at 2.78 Å)", "Zn": "8 Fe at 2.58 Å and 4 Sc at 3.18 Å", "B": "6 Fe (4 at 2.14 and 2 at 2.16 Å) and 3 Sc (1 at 2.51 and 2 at 2.59 Å)"}, "shortest_distances_of_other_pairs_Å": {"Zn–Zn": 3.2}, "lowest_mixture_of_other_formulas": [{"formula": "Fe", "share_of_atoms": 0.308}, {"formula": "ScB2", "space_group": "P6/mmm", "share_of_atoms": 0.3, "formation_energy_eV_per_atom": -0.903, "structure_is_from": "the Materials Project"}, {"formula": "Sc6Fe23", "space_group": "Fm-3m", "share_of_atoms": 0.242, "formation_energy_eV_per_atom": -0.105, "structure_is_by_analogy": true}, {"formula": "ScZn2", "space_group": "P6/mmm", "share_of_atoms": 0.15, "formation_energy_eV_per_atom": -0.407, "structure_is_by_analogy": true}], "energy_above_that_mixture_meV_per_atom": 185}, "notes_on_the_results": {"notes": ["The formation energy is relative to hcp Sc (ferromagnetic in r²SCAN, unlike the real metal; the moments lower that metal by about 40 meV per Sc atom), ferromagnetic bcc Fe, hcp Zn and α-rhombohedral B."]}, "run_times": {"relaxation_and_ground_state": ["The learned potential PET-OMat, first guess at the structure, which DFT may not use (20 atoms): 19 s on 4 vCPUs (AMD EPYC).", "r²SCAN single point (20 atoms, 40 k-points, spin-polarised): 87 s on 4 vCPUs (Intel Xeon).", "r²SCAN single point, 4 runs (spin-polarised, light settings): from 25 s (20 atoms, 144 k-points) to 3.7 min (40 atoms, 96 k-points) on 16 vCPUs (Intel Xeon), summing to 7.5 min.", "r²SCAN relaxation, 8 runs (spin-polarised): from 39 s (40 atoms, 72 k-points, 2 steps) to 3.2 min (80 atoms, 36 k-points, 7 steps) on 16 vCPUs (Intel Xeon), summing to 13 min.", "r²SCAN single point, 2 runs: 14 s (20 atoms, 192 k-points, light settings) and 60 s (40 atoms, 24 k-points, spin-polarised) on 4 vCPUs (Intel Xeon).", "r²SCAN single point, 19 runs (spin-polarised): from 14 s (20 atoms, 192 k-points, light settings) to 2.6 min (80 atoms, 100 k-points) on 16 vCPUs (Intel Xeon), summing to 14 min.", "r²SCAN single point (40 atoms, 96 k-points, spin-polarised, light settings): 37 s on 32 vCPUs (Intel Xeon).", "r²SCAN single point with band energies (20 atoms, 400 k-points, bands at 118 k-points, spin-polarised): 1.9 min on 16 vCPUs (Intel Xeon).", "Together these used 10 vCPU-hours."]}}